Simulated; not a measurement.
{"formula": "ZnAs", "space_group": "Pbca", "property": "Seebeck coefficient against doping and temperature", "of": {"carriers": "electrons"}, "method": {"name": "Boltzmann equation at a constant relaxation time, on HSE06's bands with spin–orbit coupling, as our own script fitted them to its levels and r²SCAN's", "program": "The DFT code and BoltzTraP2 26.3.1", "known_error": "In our tests on 16 doped crystals with gaps under 1 eV in r²SCAN, it missed 66 measured coefficients by 20 μV/K in the median, and nine in ten by under 70."}, "notes": ["BoltzTraP2 interpolated the bands from 496 k-points that symmetry leaves distinct, and misses further points near the edges by about 3 meV.", "Each mass is that of one parabolic band with as many electrons and the same conductivity or Seebeck coefficient. Those are of the electrons alone, and count the undoped crystal's own among them.", "The values without an axis are for grains of all orientations side by side.", "While one sign of carrier conducts, the coefficient depends on how the relaxation time changes with energy, and not on its length. The second set of values has scattering in proportion to the density of states, which in doped crystals missed measurements by more, nearly always falling short, and sometimes had the wrong sign.", "The highest power factor is sought among the dopings of 10¹⁷ to 10²¹ per cm³ that give the coefficient the carriers' own sign, and leave the Fermi level within 0.5 eV of the gap.", "Doping only moves the Fermi level in the static crystal's bands, which is crude at 10²¹ per cm³. Phonon drag and polarons are left out, and whether the crystal can be so doped or so heated isn't calculated."], "caution": "Some of these results are doubtful; see the notes after them.", "structure": {"cell": {"a": 5.676, "b": 7.24, "c": 7.563}, "sites": [["Zn", "8c", 0.0361, 0.1149, 0.1333], ["As", "8c", 0.1367, 0.5738, 0.8991]], "relaxed_in": "r²SCAN", "starting_structure": "a measured one from the Crystallography Open Database"}, "values": {"net_doping_per_cm3": [1e+18, 1e+19, 1e+20, 1e+21], "seebeck_coefficient_microvolt_per_K": {"300 K": [-456, -262, -104, -29], "600 K": [-555, -358, -176, -61], "900 K": [-558, -418, -229, -91]}, "seebeck_coefficient_with_scattering_by_density_of_states_microvolt_per_K": {"300 K": [-400, -208, -61, 11], "600 K": [-493, -297, -121, 1], "900 K": [-457, -350, -164, -17]}, "seebeck_coefficient_by_axis_microvolt_per_K": {"a": {"300 K": [-460, -267, -110, -26], "600 K": [-560, -363, -180, -56], "900 K": [-570, -420, -230, -87]}, "b": {"300 K": [-460, -266, -110, -28], "600 K": [-562, -365, -182, -56], "900 K": [-583, -422, -232, -83]}, "c": {"300 K": [-448, -253, -90, -36], "600 K": [-541, -344, -164, -73], "900 K": [-514, -410, -225, -108]}}, "conductivity_over_relaxation_time_1e18_per_ohm_m_s": {"300 K": [0.14, 1.4, 12, 83], "600 K": [0.12, 1.2, 11, 81], "900 K": [0.12, 1.1, 10, 77]}, "conductivity_over_relaxation_time_by_axis_1e18_per_ohm_m_s": {"a": {"300 K": [0.15, 1.5, 14, 93], "600 K": [0.13, 1.3, 13, 90], "900 K": [0.13, 1.2, 12, 85]}, "b": {"300 K": [0.13, 1.3, 12, 92], "600 K": [0.12, 1.2, 12, 88], "900 K": [0.12, 1.1, 11, 81]}, "c": {"300 K": [0.14, 1.3, 11, 64], "600 K": [0.11, 1.1, 9.5, 64], "900 K": [0.1, 0.91, 8.4, 63]}}, "undoped_seebeck_coefficient_microvolt_per_K": {"600 K": -208, "900 K": -149}, "undoped_seebeck_coefficient_with_scattering_by_density_of_states_microvolt_per_K": {"600 K": 64, "900 K": 65}, "undoped_seebeck_coefficient_by_axis_microvolt_per_K": {"a": {"600 K": -304, "900 K": -218}, "b": {"600 K": -452, "900 K": -316}, "c": {"600 K": 55, "900 K": 47}}, "undoped_conductivity_over_relaxation_time_1e18_per_ohm_m_s": {"600 K": 0.0014, "900 K": 0.046}, "undoped_conductivity_over_relaxation_time_by_axis_1e18_per_ohm_m_s": {"a": {"600 K": 0.0015, "900 K": 0.048}, "b": {"600 K": 0.0012, "900 K": 0.039}, "c": {"600 K": 0.0016, "900 K": 0.051}}, "undoped_carriers_of_each_sign_per_cm3": {"600 K": 6900000000000000.0, "900 K": 2.5e+17}, "fermi_level_above_the_conduction_band_bottom_eV": {"300 K": [-0.07, -0.01, 0.09, 0.36], "600 K": [-0.21, -0.08, 0.06, 0.34], "900 K": [-0.36, -0.18, 0.01, 0.32]}, "conductivity_mass_in_electron_masses": {"300 K": [0.2, 0.21, 0.23, 0.34], "600 K": [0.23, 0.23, 0.25, 0.35], "900 K": [0.26, 0.26, 0.27, 0.37]}, "seebeck_mass_in_electron_masses": {"300 K": [0.75, 0.75, 0.81, 0.97], "600 K": [0.81, 0.81, 0.84, 1.0], "900 K": [0.86, 0.86, 0.88, 1.1]}, "highest_power_factor_over_relaxation_time_1e10_W_per_m_K2_s": {"300 K": 13, "600 K": 37, "900 K": 66}, "doping_at_that_power_factor_per_cm3": {"300 K": 7e+19, "600 K": 2e+20, "900 K": 4e+20}, "seebeck_coefficient_at_that_power_factor_microvolt_per_K": {"300 K": -124, "600 K": -138, "900 K": -136}, "gap_of_these_bands_eV": 0.9}, "ground_state": {"method": "r²SCAN", "program": "dft", "energy_above_hull_meV_per_atom": 23, "magnetic_order": "none"}, "notes_on_the_results": {"notes": ["The bands are r²SCAN's, corrected by a fit to HSE06's own levels at 38 k-points. Near the edges the fit misses a point that is left out of it by about 8 meV, on average.", "The bands have a gap of 0.90 eV, against a gap of 0.62 eV in r²SCAN with spin–orbit coupling. HSE06 was made self-consistent on a thin k-mesh, which can widen a narrow gap by about 0.05 eV.", "Within 0.3 eV of their bottom, the conduction bands have minima at a point near k = (0.28, 0.23, 0.13) (8 valleys) and at a point near k = (0, 0, 0.38) (2 valleys, 0.14 eV higher). Here k is in the reciprocal axes of the conventional cell. Valleys with a barrier of under 15 meV between them count as one.", "The undoped crystal's own electrons and holes change the coefficient by 10 μV/K or more up to 10¹⁸ per cm³ at 900 K, and the second set's often at heavier doping and lower temperature too. Those values hang on the gap, and on giving electrons and holes the same relaxation time.", "The undoped values hang on the gap, and the coefficient above all on the assumption that electrons and holes have the same relaxation time. At 600 and 900 K the two sets disagree even in its sign, so the bands alone don't settle it. At 600 K they hold only for a perfect crystal, since a real one's defects can outnumber so few carriers. At 300 K the gap is too wide for the sums to give them.", "The remaining notes are on the crystal's structure and ground state.", "At its size, the gap in r²SCAN is typically 20 to 40% too narrow, by our tests, and can be under half the real one."]}, "run_times": {"this_property": ["r²SCAN+SOC single point with band energies, 12 runs (16 atoms, 72 k-points): from 20 s (bands at 8 k-points) to 59 s (bands at 64 k-points) on 16 vCPUs (AMD EPYC), summing to 8.4 min.", "Gaussian-process model of a hybrid's correction to the bands, 3 runs: 1 to 2 s each on 4 vCPUs (AMD EPYC), summing to 5 s.", "HSE06+SOC single point with band energies, 5 runs (16 atoms, 3×3×3 k-mesh, bands at 6 k-points, light settings): 84 to 98 s each on 32 vCPUs (AMD EPYC), summing to 7.6 min.", "BoltzTraP2, band interpolation and Boltzmann transport (16 atoms, 9 bands, 496 irreducible k-points): 11 s on 4 vCPUs (AMD EPYC).", "BoltzTraP2, band interpolation and search for valleys (16 atoms, 9 bands, 496 irreducible k-points): 10 s on 4 vCPUs (AMD EPYC).", "Together these used 6.3 vCPU-hours."]}}